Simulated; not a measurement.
{"formula": "Rb3ScPu2S6", "space_group": "C2/m", "property": "band gap", "method": {"name": "HSE06, without phonons or spin–orbit coupling", "program": "dft", "known_error": "We have no test on such magnets, and in our tests on four magnetic dioxides of actinides HSE06 missed the measured gap by 0.3 eV on average."}, "notes": ["Whether the gap is direct is judged in the zone of the magnetic cell, which is 4 times as large as the crystal's primitive cell and folds its bands.", "Spin–orbit coupling, which is left out, splits a partly filled f shell, and may change this gap markedly.", "The remaining notes are on the crystal's structure and ground state.", "A partly filled 5f shell has several states in r²SCAN, and a calculation can end in one that is up to 0.1 eV per atom above the lowest, with another gap and another ranking of the magnetic orders.", "r²SCAN puts the filled 5f levels of plutonium too high and the empty ones too low, so the real gap may be much wider than r²SCAN's.", "r²SCAN+rVV10 can choose the wrong magnetic order, or give one to a crystal that really has none."], "caution": "The crystal's structure or ground state is in some doubt; see the notes after the results.", "values": {"band_gap_eV": 2.48, "gap_type": "indirect", "least_direct_gap_eV": 2.52, "band_gap_with_spin_orbit_eV": null}, "structure": {"cell": {"a": 7.026, "b": 12.161, "c": 7.917, "beta": 107.17}, "sites": [["Rb", "2a", 0, 0, 0], ["Rb", "4g", 0, 0.3306, 0], ["Sc", "2d", 0, 0.5, 0.5], ["Pu", "4h", 0, 0.1664, 0.5], ["S", "4i", 0.2482, 0, 0.6919], ["S", "8j", 0.2218, 0.3419, 0.6908]], "relaxed_in": "r²SCAN+rVV10", "starting_structure": "a calculated one from the Alexandria database"}, "ground_state": {"method": "r²SCAN+rVV10", "program": "dft", "energy_above_hull_meV_per_atom": 10, "band_gap_eV": 0.88, "band_gap_with_spin_orbit_eV": 0.72, "magnetic_order": "antiferromagnetic"}, "notes_on_the_results": {"notes": ["HSE06 with spin–orbit coupling isn't set up here for magnets. The change that the coupling makes in r²SCAN+rVV10 would leave a gap of 2.31 eV, but what it does to this partly filled shell there needn't hold in HSE06.", "The remaining notes are on the crystal's structure and ground state.", "The ground state's moments on plutonium are the spins alone, without the orbital moments that spin–orbit coupling brings. The real moments on plutonium, and their order, may be quite different, or they may vanish.", "In its magnetic order, a distortion shifts atoms by up to 0.02 Å, which is averaged out in the structure that is given.", "The ground state's band edges weren't searched for again with spin–orbit coupling, so its gap with that may be too wide."]}, "run_times": {"this_property": ["HSE06 single point with band energies, with its SCF unconverged, 2 runs (48 atoms, 4 k-points, bands at 4 k-points, spin-polarised): 6.4 to 9.5 min each on 32 vCPUs (Intel Xeon).", "PBEsol+U single point, 2 runs (48 atoms, 3 k-points, spin-polarised): 55 s to 16 min each on 4 vCPUs (Intel Xeon).", "PBEsol+U search for the lowest filling of the orbitals (48 atoms, 3 k-points, spin-polarised, light settings): 5.9 min on 16 vCPUs (Intel Xeon).", "HSE06 single point with band energies (48 atoms, 4 k-points, bands at 4 k-points, spin-polarised): 2.1 h on 32 vCPUs (Intel Xeon).", "Together these used 78 vCPU-hours."]}}